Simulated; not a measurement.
{"formula": "Sc3NS2", "space_group": "P-3m1", "property": "relaxed structure and formation energy", "method": {"name": "r²SCAN", "program": "dft", "known_error": "On compounds other than oxides and halides in our tests, it missed measured formation enthalpies by 0.06 eV per atom and volumes by 1.6% on average. Its competing phases and elements may have used any of our builds. Put on one zero, their energies agreed within 0.13 meV per atom in nine of ten, but about one magnetic run in fifty ended in another state."}, "notes": ["A learned potential took the relaxation's first steps, and DFT finished it. No distortion of lower symmetry was looked for, except any that an order of spins or orbitals brings, so the crystal may be unstable against one.", "The hull is built from a list of measured and predicted phases of these elements, in the same method. Most of those were relaxed by a learned potential and then loosely by DFT, which in a few left the potential's cell as it was.", "In our tests the cohesive energies of 22 transition metals missed by 0.4 eV per atom on average, and a compound carries its elements' errors in proportion.", "The states at the Fermi level are averaged over about 0.1 eV.", "A label such as Sc1 counts that element's sites, in the structure's order.", "The formation energy is relative to hcp Sc (ferromagnetic in r²SCAN, unlike the real metal; the moments lower that metal by about 40 meV per Sc atom), N₂ molecules and orthorhombic S₈.", "Our list of phases has no other structure of this formula, so none was compared."], "values": {"formation_energy_eV_per_atom": -2.065, "energy_above_hull_meV_per_atom": 77, "cohesive_energy_eV_per_atom": 5.86, "band_gap_eV": 0.0, "states_at_fermi_level_per_eV_per_atom": 0.38, "unenhanced_sommerfeld_coefficient_mJ_per_K2_per_mol_of_atoms": 0.88, "density_g_per_cm3": 3.83, "volume_Å3_per_atom": 15.38, "magnetic_order": "none", "dimensions_of_bonding": 3, "is_polar": false, "nearest_neighbours_Å": {"Sc–N": 2.31, "Sc–S": 2.56}, "neighbours": {"Sc1": "6 S at 2.56 Å and 6 Sc at 3.46 Å [ScS₆ octahedron, angles 85 to 95°]", "Sc2": "3 N at 2.31 Å, 3 S at 2.62 Å and 9 Sc (3 at 3.06 and 6 at 3.46 Å) [ScN₃S₃ octahedron, angles 83 to 97°]", "N": "6 Sc at 2.31 Å", "S": "6 Sc (3 at 2.56 and 3 at 2.62 Å)"}, "lowest_mixture_of_other_formulas": [{"formula": "ScS", "space_group": "P6_3/mmc", "share_of_atoms": 0.667, "formation_energy_eV_per_atom": -2.123, "structure_is_by_analogy": true}, {"formula": "ScN", "space_group": "Fm-3m", "share_of_atoms": 0.333, "formation_energy_eV_per_atom": -2.18, "structure_is_from": "the Materials Project"}], "energy_above_that_mixture_meV_per_atom": 77}, "structure": {"cell": {"a": 3.461, "c": 8.898}, "sites": [["Sc", "1a", 0, 0, 0], ["Sc", "2d", "1/3", "2/3", 0.3698], ["N", "1b", 0, 0, 0.5], ["S", "2d", "1/3", "2/3", 0.8209]], "relaxed_in": "r²SCAN", "before_relaxation": {"source": "a calculated one from the Open Quantum Materials Database", "space_group": "P-3m1", "cell": {"a": 3.463, "c": 8.916}, "sites": [["Sc", "1a", 0, 0, 0], ["Sc", "2d", "1/3", "2/3", 0.3696], ["N", "1b", 0, 0, 0.5], ["S", "2d", "1/3", "2/3", 0.8212]]}}, "notes_on_the_results": {"notes": ["Through its 6 S, Sc1 shares edges with 12 Sc, and corners with 6 Sc (Sc–S–Sc 178°). Through its 3 N and 3 S, Sc2 shares edges with 12 Sc, and corners with 6 Sc (Sc–N/S–Sc 178 to 180°).", "No lower state came from starting with parallel or opposed spins."]}, "run_times": {"relaxation_and_ground_state": ["The learned potential PET-MAD, first guess at the structure, which DFT may not use (6 atoms): 11 s on 4 vCPUs (AMD EPYC).", "r²SCAN single point, 7 runs: from 5 s (6 atoms, 400 k-points, light settings) to 13 s (6 atoms, 400 k-points, spin-polarised, light settings) on 4 vCPUs, summing to 61 s.", "r²SCAN single point, 2 runs (12 atoms, 200 k-points, spin-polarised, light settings): 8 to 9 s each on 16 vCPUs (AMD EPYC).", "r²SCAN relaxation (6 atoms, 484 k-points, 6 steps): 11 s on 4 vCPUs (AMD EPYC).", "r²SCAN single point with band energies (6 atoms, 605 k-points, bands at 316 k-points): 11 s on 4 vCPUs (AMD EPYC).", "Together these used 11 vCPU-minutes."]}}